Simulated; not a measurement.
{"formula": "Ca2Ir4ZnSi3", "space_group": "P-4m2", "property": "optical response and colour of a metal", "method": {"name": "r²SCAN", "program": "dft", "known_error": "In our tests on 21 metals, its reflectance near 633 nm missed the measured one by 4 percentage points in the median, but by 19 to 28 in copper, TiN and AuAl₂, and in an earlier test by 38 in VN."}, "notes": ["The spectrum is that of independent particles, without local fields or spin–orbit coupling. The free electrons' damping isn't calculated, but taken as 0.1 eV. The transitions between bands are smeared by 0.1 eV, and their lifetimes, which would smooth peaks and dips, are left out.", "A reflectance is a flat surface's at normal incidence, and the colour is that of its mirror reflection in daylight. They and ε are means over polarisations. The film is free-standing and has that mean ε, and the sunlight is AM1.5G. The sphere is far smaller than the wavelength, and a value for a range is a mean over photon energy.", "The lowest plasmon is taken as the first energy at which ε₁ rises through zero with an ε₂ under 2, or under 5 if that zero is sharp. The strongest peak of energy loss can lie far higher. Over 8 eV ε₁ often grazes zero, so the plasmon can be many eV wide, and another zero could have counted. Its energy hasn't been tested against measurement."], "structure": {"cell": {"a": 4.126, "c": 9.914}, "sites": [["Ca", "2g", 0, 0.5, 0.2515], ["Ir", "1a", 0, 0, 0], ["Ir", "1b", 0.5, 0.5, 0], ["Ir", "2g", 0, 0.5, 0.6361], ["Zn", "1c", 0.5, 0.5, 0.5], ["Si", "1d", 0, 0, 0.5], ["Si", "2g", 0, 0.5, 0.8751]], "relaxed_in": "r²SCAN", "starting_structure": "a calculated one from the Alexandria database"}, "values": {"unscreened_plasma_energy_of_free_electrons_eV": 3.71, "least_unscreened_plasma_energy_over_polarisations_eV": 3.13, "polarisation_of_plasmon_and_onset": "across c", "lowest_plasmon_eV": 18.77, "interband_onset_eV": null, "reflectance_percent": {"450 nm": 55, "550 nm": 56, "633 nm": 55, "650 nm": 56}, "permittivity_at_633_nm": {"ε1": 0.75, "ε2": 19}, "interband_ε2": {"0.5 eV": 56, "0.75 eV": 49, "1 eV": 31, "1.25 eV": 31, "1.5 eV": 23, "2 eV": 19, "3 eV": 11, "5 eV": 5.7}, "colour_CIELAB": {"L*": 79, "a*": 0, "b*": 1, "C*": 1}, "sunlight_absorbed_by_an_opaque_piece_percent": 42, "daylight_through_a_10_nm_film_percent": 23, "width_of_hyperbolic_range_eV": 0.0, "absorption_of_a_small_sphere_in_water_um2_per_um3": {"400 to 700 nm": 17, "700 to 1350 nm": 5.1}, "mean_interband_ε2_from_800_to_2500_nm": 38}, "ground_state": {"method": "r²SCAN", "program": "dft", "energy_above_hull_meV_per_atom": 24, "magnetic_order": "none"}, "notes_on_the_results": {"notes": ["The free electrons' plasma energy is 3.71 eV (4.0 across c and 3.1 along c). The plasmon is given for light polarised across c, where the crystal conducts best. That polarisation's ε₁ first rises through zero at 1.00 eV, but with an ε₂ of 19 that is too damped to count as a plasmon. The lowest zero that is sharp, or has little loss, is the plasmon at 18.77 eV.", "Up to 8 eV, the mean ε₂ of the transitions between bands has a local peak of 63 at 0.6 eV. For light polarised across c, the ε₂ of the transitions between bands is already over 1 at 0.3 eV, the lowest energy that is looked at, so no onset is given. A clear window, in which it stays under 1 just above the plasmon, is looked for only where the plasmon lies under 5 eV.", "At 633 nm, by axis, ε is 4.7 + 22i across c and −7.2 + 15i along c. Depending on the polarisation, it reflects 52% across c and 60% along c, a contrast of 9 points by the unrounded values.", "The absorption of a small sphere of it in water has no strong, clear peak between 0.5 and 5 eV, but rises to 66 μm² per μm³ by 5 eV. The sphere's plasmon needs ε₁ near −3.5 and a small ε₂.", "From 1.01 eV to 2.26 eV, ε₁ is negative for one polarisation and positive for another, and that is the widest of several such stretches. But to count as hyperbolic it has to be larger in size than ε₂ in both, and no such range is 0.05 eV wide. Within that stretch it comes nearest at 1.64 eV, where ε is 8.4 + 21i across c and −16 + 24i along c."]}, "run_times": {"this_property": ["r²SCAN single point with independent-particle optics (10 atoms, 384 k-points, 192-point k-mesh for the optics, 141 bands, k·p interpolation between the k-points): 91 s on 4 vCPUs (AMD EPYC)."]}}